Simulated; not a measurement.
{"step": "Si2H6* → SiH3SiH2* + H*", "covered_by": "O*, 12 in the cell, or 11.8 a nm²", "face": "Ru(0001)", "about": "Part of a network of reactions for the thermal atomic layer deposition of Ru on itself. The slab was cut from the crystal at rev-vdW-DF2's lattice (a = 2.711, c = 4.276 Å), and is 6.4 Å thick, with its lowest 50% of atoms held. In rev-vdW-DF2's tests of this slab with Cl, CO and an adatom, a finer k-mesh than the energies' moved an energy of adsorption by up to 0.01 eV (0.5%), a wider cell (where the site was the same) by 0.01 eV (0.6%), and more held layers by 0.07 eV (3.3%), where the percentages are of those energies' mean size.", "method": "Plane-wave PAW DFT in our DFT code. rev-vdW-DF2 made the structures and vibrations, from starts that learned potentials proposed, and r²SCAN+rVV10, optB88-vdW and RPBE are single points on those structures. optB88-vdW is close kin to rev-vdW-DF2, so their agreement shows little. RPBE has no dispersion, so it binds large fragments too weakly, to the slab and to each other. A star marks what is adsorbed. Energies are electronic, with no zero-point energy unless they say so. PET-MAD ran with D3 dispersion. The slab is Ru64, with its lowest 32 atoms held, in a cell of 1.02 nm² by 25 Å, with a dipole correction. Its k-mesh is 2×2 shifted for structures and 3×3 shifted for energies, which are extrapolated from a Gaussian smearing of 0.2 eV. Each energy had a search for lower electronic states. rev-vdW-DF2's also tested for a magnet, and the other methods have spin only where it found one. In a bond or a structure the slab's atoms are marked (s) and the layer's (l), and z is from the slab's highest atom under the layer alone. Atoms count as bonded within 1.22 times the sum of their covalent radii plus 0.1 Å, and hollows of different stacking aren't told apart. Wavenumbers are with the slab held still, so by the reduced mass the stretch of a bond to one of its atoms is too low, by up to about half where that atom is much the lighter. The layer is held still too, so the stretch of a heavy atom's bond to one of its light atoms can be several times too low. The layer's copies are spectators, and whatever the equation names is added to them. Every structure has that same count, which stay whole on the slab but are arranged anew, and its energy is taken against the layer alone, as its own search arranged it, which needn't be the lowest way. What is added can squeeze the spectators into the rest of a small cell, which can cost more than on a wide face at this coverage. Only a metal atom that is added, bare or in a complex, may bond to spectators, and not if one of its ligands is their like. Any other bond to one counts as another species, and so as another step. Whether such a layer would form, or last at a process's temperature, isn't tested here. Each reactant and product is at its lowest found, in a cell of its own with the whole layer. But Si2H6* was sought by landing the free molecule, so a lower form may lie behind a barrier. A path may pass through such a form, and the values still count from the given one.", "the_layer_alone_in_rev-vdW-DF2": {"copies_by_their_bonds": {"O to 3 Ru": 12}}, "search": "The learned potential PET-MAD began 18 scans and 40 guesses with the bonds half made, tried tops in 32 further arrangements of the spectators, and refined the lowest. DFT tried 3 of its lowest paths, and a lower one may exist. Moves between sites, of the spectators too, are taken to be faster than the step.", "known_errors": ["Against 15 barriers of small molecules on Ru, Rh, Ir and NiAl, derived from measurements (three are those of functionals that match molecular beams, one of them RPBE), the mean absolute error was 0.41 eV (46% of the mean size) in rev-vdW-DF2, 0.50 (55%) in r²SCAN+rVV10, 0.35 (39%) in optB88-vdW and 0.16 (18%) in RPBE. On average rev-vdW-DF2 put the 7 from the gas 0.56 eV (77%) too low, the 5 splittings on the surface 0.29 eV (31%) too low and the 3 recombinations 0.28 eV (22%) too high. In rev-vdW-DF2, 29 differences between them of over 0.2 eV (0.87 on average) were 58% off, and 86% had the right sign. So rev-vdW-DF2 missed our pass mark (0.2 eV and 25%, with differences under 50% off and 85% right in sign). RPBE met it. Trends between faces are barely tested. No measured case had a halogen, a precursor or a large ligand, or was on Mo or a silicide.", "That check is of clean faces. Among spectators only two values were checked, water's binding among O on Ru and CO's barrier to burning among O on Rh (with 0.44 of a layer, against the measured 0.5), and the mean absolute error was 0.18 eV (20% of the mean size) in rev-vdW-DF2, 0.33 (37%) in r²SCAN+rVV10, 0.18 (21%) in optB88-vdW and 0.27 (30%) in RPBE. These are too few for a pass.", "A lower arrangement may exist. A fragment that is no step's reactant has seldom had such a start.", "Of 161 random states and tops on covered faces, a search twice as long from another seed found one lower by over 0.1 eV for 29 (18%), by 1.12 eV at most, and only a higher one for 25. It found one for 1 of the 2 that had none.", "In 14 random cases with no spin in the narrower cells, VASP's r²SCAN+rVV10 gave the saddles' heights over their two ends within 0.008 eV of this program's on average (1.0% of their mean size), and 0.04 eV at worst."], "outcome": "The top is a saddle that was converged on DFT's forces, with a negative curvature along its mode. DFT relaxations from its two sides gave the structures before and after it. Those could stop at 0.05 eV/Å, so either may be a shelf and no true minimum.", "top_above_the_reactants_eV": {"covered": {"rev-vdW-DF2": 0.06, "r²SCAN+rVV10": 0.02, "optB88-vdW": 0.16, "RPBE": 0.2, "range": "0.18 eV, 164% of their mean size (0.14 eV without RPBE)"}}, "top_above_the_free_molecule_eV": {"covered": {"rev-vdW-DF2": -0.48, "r²SCAN+rVV10": -0.72, "optB88-vdW": -0.47, "RPBE": 0.6, "range": "1.32 eV, 233% of their mean size (0.25 eV without RPBE)", "signs": "differ, but only by RPBE's"}}, "top_above_the_products_eV": {"covered": {"rev-vdW-DF2": 0.74, "r²SCAN+rVV10": 0.88, "optB88-vdW": 0.61, "RPBE": 0.63, "range": "0.27 eV, 38% of their mean size (0.27 eV without RPBE)"}}, "reaction_energy_eV": {"covered": {"rev-vdW-DF2": -0.67, "r²SCAN+rVV10": -0.86, "optB88-vdW": -0.44, "RPBE": -0.43, "range": "0.43 eV, 72% of their mean size (0.42 eV without RPBE)", "signs": "agree"}}, "rates": {"about": "By transition-state theory, at kT/h over the highest in free energy of the top and the two sides, with no tunnelling, diffusion or count of equivalent paths. Where two fragments meet, a constant is per site, and is to be multiplied by both coverages. The adsorbate's atoms vibrate harmonically on a rigid slab, with imaginary modes and those under 50 cm⁻¹ raised to that, which understates the entropy of what is loosely bound. They leave out the layer's own vibrations and the entropy of its arrangements.", "°C": [200, 300, 400], "forward": {"rev-vdW-DF2_zero_point_change_to_the_top_eV": -0.05, "rev-vdW-DF2_prefactor_over_the_top_at_300_°C_per_s": "1.5e+12", "log10_rate_constant_per_s": {"rev-vdW-DF2": [12.0, 12.1, 12.1], "r²SCAN+rVV10": [12.5, 12.5, 12.4], "optB88-vdW": [11.0, 11.2, 11.4], "RPBE": [10.6, 10.9, 11.1], "range": [1.9, 1.6, 1.3], "range_without_RPBE": [1.5, 1.3, 1.0]}}, "backward": {"rev-vdW-DF2_zero_point_change_to_the_top_eV": -0.03, "rev-vdW-DF2_prefactor_over_the_top_at_300_°C_per_s": "2.3e+13", "log10_rate_constant_per_s": {"rev-vdW-DF2": [5.7, 7.1, 8.1], "r²SCAN+rVV10": [4.2, 5.9, 7.0], "optB88-vdW": [7.1, 8.2, 9.1], "RPBE": [6.8, 8.0, 8.9], "range": [2.9, 2.3, 2.1], "range_without_RPBE": [2.9, 2.3, 2.1]}}, "from_the_gas": {"about": "Of an ideal gas that is trapped at every collision, and then either leaves or takes this step, on 15 sites a nm². It assumes a free way to where the path begins, which may be a ready hole in the layer, so the real chance may be orders of magnitude lower.", "collisions_per_site_and_s_at_10_Pa": [10000.0, 9300.0, 8600.0], "log10_chance_per_collision_if_the_way_in_is_free": {"rev-vdW-DF2": [0.0, -0.1, -0.3], "r²SCAN+rVV10": [0.0, 0.0, 0.0], "optB88-vdW": [0.0, -0.1, -0.3], "RPBE": [-10.1, -8.9, -8.0], "range": [10.1, 8.9, 8.0], "range_without_RPBE": [0.0, 0.1, 0.3]}}}, "in_rev-vdW-DF2": {"apart": {"Si2H6*": "H to 1 Ru", "H*": "H to 3 Ru", "SiH3SiH2*": "Si to 3 Ru; H to 1 Ru"}, "along_the_path": {"before": {"eV_against_the_top_on_the_structures_mesh": -0.07, "parting_Si5–H6_Å": 1.58, "bonded": "H to 1 Ru"}, "top": {"eV_against_the_top_on_the_structures_mesh": 0.0, "parting_Si5–H6_Å": 1.86, "bonded": "Si to 1 Ru; H to 1 Ru"}, "after": {"eV_against_the_top_on_the_structures_mesh": -0.04, "parting_Si5–H6_Å": 2.28, "bonded": "Si to 1 Ru; H to 3 Ru"}}, "at_the_top": {"bonds_to_the_slab_Å": {"Si5–Ru(s)": [2.6], "H6–Ru(s)": [1.69]}, "own_bonds_Å": {"Si1–H2": 1.49, "Si1–H3": 1.5, "Si1–H4": 1.49, "Si1–Si5": 2.36, "Si5–H6": 1.86, "Si5–H7": 1.51, "Si5–H8": 1.49}, "bader_charge_e": 0.19, "bader_charges_e": {"Si1": 2.08, "H2": -0.63, "H3": -0.63, "H4": -0.62, "Si5": 1.44, "H6": -0.23, "H7": -0.6, "H8": -0.61}, "work_function_eV": {"the_layer_alone": 6.48, "with_it": 6.02}, "wavenumbers_cm-1": "200i 57 67 105 119 197 316 345 438 448 487 532 685 715 833 894 908 911 1633 2086 2137 2142 2163 2186", "to_the_nearest_spectators_Å": ["H8–O(l) 2.91", "H6–O(l) 3.04", "H8–O(l) 3.05"], "structure_Å": "Si1 0.00 0.00 3.58; H2 -0.78 -1.05 2.87; H3 -0.62 0.26 4.92; H4 1.42 -0.42 3.76; Si5 -0.05 2.10 2.52; H6 1.16 2.64 1.21; H7 1.00 2.92 3.23; H8 -1.34 2.83 2.75; Ru(s) 0.18 2.13 -0.07; O(l) -3.81 2.89 1.22; O(l) 4.18 2.92 1.22; O(l) -2.48 5.20 1.21"}}, "notes": ["In RPBE the reactant lies above the free molecule at this structure, so barriers and rates from that state mean little there."], "doubts": ["The barrier to getting through the layer from the gas has no estimate here, and may be what limits this step.", "Some of these results are doubtful; see the notes after them."], "notes_on_the_results": {"doubts": ["On PET-MAD 6 of 56 starts of Si2H6* broke up, so it may split where it reaches the slab, as most of those starts put it in a ready hole in the layer. Its state is only the lowest that stayed whole.", "In rev-vdW-DF2 1 of 2 starts of SiH3SiH2* on the clean face didn't stay as they were. The lowest of those became SiH2SiH2* + H*, 0.40 eV below the given state, which may be short-lived."]}, "run_times": ["a search for a fragment's layers with the learned potential PET-MAD (82 atoms): 707 s on 16 vCPUs (AMD EPYC).", "anneals by molecular dynamics, and relaxations with a learned potential, and not DFT (76 atoms): 113 s on one shared H100.", "relaxations with a learned potential, and not DFT (76 atoms): 1 s on one shared H100.", "rev-vdW-DF2 relaxation of a slab in our DFT code, 4 runs (76 atoms): 34 to 38 s each on 16 vCPUs (AMD EPYC).", "rev-vdW-DF2 single point on a slab in our DFT code, with a search for lower electronic states, 4 runs (76 to 84 atoms): 18 to 255 s each on 16 vCPUs (AMD EPYC).", "a search for a fragment's poses with the learned potential PET-MAD (72 atoms): 152 s on 16 vCPUs (AMD EPYC).", "a search for a fragment's poses among spectators with the learned potential PET-MAD (84 atoms): 302 s on 16 vCPUs (AMD EPYC).", "a search for a step's saddles with the learned potential PET-MAD (84 atoms): 612 s on 16 vCPUs (AMD EPYC).", "rev-vdW-DF2 search for a saddle and its ends in our DFT code, with the learned potential PET-MAD choosing the steps (84 atoms): 475 s on 16 vCPUs (AMD EPYC).", "r²SCAN+rVV10 single point on a slab in our DFT code, with a search for lower electronic states, 2 runs (76 to 84 atoms): 140 to 155 s each on 16 vCPUs (AMD EPYC).", "optB88-vdW single point on a slab in our DFT code, with a search for lower electronic states, 2 runs (76 to 84 atoms): 49 to 57 s each on 16 vCPUs (AMD EPYC).", "RPBE single point on a slab in our DFT code, with a search for lower electronic states, 2 runs (76 to 84 atoms): 37 to 54 s each on 16 vCPUs (AMD EPYC).", "rev-vdW-DF2 force constants of an adsorbate by finite differences in our DFT code, 2 runs (84 atoms): 290 to 316 s each on 16 vCPUs (AMD EPYC)."]}